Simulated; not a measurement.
{"formula": "FeIr5", "space_group": "P4/mmm", "property": "orbital make-up of the electronic states", "method": {"name": "r²SCAN, with Löwdin's projections of the states", "program": "our DFT code", "known_error": "In our tests on 61 crystals, our DFT code and VASP agreed within 0.05 eV on a centre and 1 point on a share nine times in ten, but another choice of orbitals often changes a share by 10 to 60% of itself, and typically moves a centre by 0.1 eV, or by 0.3 for an early metal's d and 0.7 for a metal's p."}, "notes": ["Our DFT code projects the states on free atoms' orbitals, made orthogonal by Löwdin's method, and our own script averages over energy, so counts and shares are approximate.", "A shell's centre is the mean energy of the middle 80% of its filled states, over all its element's atoms, and its marks are the means around their 10% and 90% points. Its count includes its share of the bonds, so a formally empty shell has one too.", "Energies are from the Fermi level, and states are counted down to −12 eV. A shell may have gaps between its marks, so its centre is a mean and needn't be a level. Weight in a distant band can pull a mark far out, and the centre too.", "Densities of states are of both spins, and are converged to about 5%, except beside narrow peaks and in dips. Those at the Fermi level are averaged over about 0.1 eV, so beside a steep edge they take in its tail.", "The rest of the states lies in shells that aren't named, such as most elements' outer s, or in no orbital, as between the atoms. Most metals' empty p shells aren't projected on, so their neighbours' counts and shares take in part of that weight.", "These states are calculated without spin–orbit coupling, which would split Ir 5d.", "The remaining notes are on the crystal's structure and ground state.", "r²SCAN puts the magnetic metals Cr, Fe and Co too low in energy beside many of their compounds, so one that has been made can seem unstable, most of all where that element is among its competing phases.", "r²SCAN can give a metal moments that are too large, or that the real one lacks, and can choose the wrong order."], "caution": "The crystal's structure or ground state is in some doubt; see the notes after the results.", "values": {"filled_shells": {"Fe 3d": {"electrons_per_atom": 6.5, "centre_eV": -3.62, "lower_mark_eV": -5.7, "upper_mark_eV": -1.1}, "Ir 5d": {"electrons_per_atom": 7.9, "centre_eV": -3.9, "lower_mark_eV": -6.9, "upper_mark_eV": -1.0}}, "states_at_the_fermi_level_per_eV_per_atom": 0.79, "mean_states_per_eV_per_atom_in_ranges_from_the_fermi_level": {"−1.5 to 0 eV": 0.86, "−0.3 to 0 eV": 0.75, "0 to 0.3 eV": 0.88, "0 to 1.5 eV": 1.13}, "shares_at_the_fermi_level_percent": {"Ir 5d": 83, "Fe 3d": 11, "the rest": 6}, "states_at_the_fermi_level_per_eV_per_atom_of_its_element": {"Fe 3d": 0.55, "Ir 5d": 0.79}}, "structure": {"cell": {"a": 2.72, "c": 11.243}, "sites": [["Fe", "1a", 0, 0, 0], ["Ir", "1d", 0.5, 0.5, 0.5], ["Ir", "2g", 0, 0, 0.3295], ["Ir", "2h", 0.5, 0.5, 0.1581]], "relaxed_in": "r²SCAN", "starting_structure": "a calculated one from the Alexandria database"}, "ground_state": {"method": "r²SCAN", "program": "our DFT code", "energy_above_hull_meV_per_atom": 41, "magnetic_order": "antiferromagnetic"}, "notes_on_the_results": {"notes": ["Within 1.5 eV of the Fermi level the density of states, per eV and atom and averaged over about 0.1 eV, is highest (1.54) at +1.25 eV. Within 1.5 eV of the Fermi level it is lowest (0.71) at −0.25 eV.", "The remaining notes are on the crystal's structure and ground state.", "Another structure of this formula, one from Alexandria in space group Cmmm, lies 19 meV per atom below the crystal."]}, "run_times": {"this_property": ["Our DFT code, r²SCAN single point with density of states (12 atoms, 324 k-points, 1,734-point k-mesh for the density of states, spin-polarised): 33 s on 16 vCPUs (AMD EPYC)."]}}